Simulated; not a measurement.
{"formula": "Ba2SiS4", "space_group": "P2_1/m", "property": "Seebeck coefficient against doping and temperature", "of": {"carriers": "holes"}, "method": {"name": "Boltzmann equation at a constant relaxation time, on r²SCAN's bands with spin–orbit coupling and without rVV10", "program": "The DFT code and BoltzTraP2 26.3.1", "known_error": "In our only tests with gaps over 1 eV in r²SCAN, on three oxides and TiCoSb, whose gaps reach 2.2 eV, it fell short of all 14 measured coefficients, typically by a third. Our checks add no k-points between the lines that a note describes, so a value can occasionally be off by several times what they show, above all where many bands cross near an edge, as in a supercell."}, "notes": ["Each mass is that of one parabolic band with as many holes and the same conductivity or Seebeck coefficient.", "While one sign of carrier conducts, the coefficient depends on how the relaxation time changes with energy, and not on its length. The second set of values has scattering in proportion to the density of states, which in doped crystals missed measurements by more, nearly always falling short, and sometimes had the wrong sign.", "The highest power factor is sought among the dopings of 10¹⁷ to 10²¹ per cm³ that give the coefficient the carriers' own sign, and leave the Fermi level within 0.5 eV of the gap.", "Doping only moves the Fermi level in the static crystal's bands, which is crude at 10²¹ per cm³. Phonon drag and polarons are left out, and whether the crystal can be so doped or so heated isn't calculated.", "The remaining notes are on the crystal's structure and ground state.", "The gap in r²SCAN+rVV10 is typically 20 to 30% too narrow, by our tests."], "caution": "Some of these results are doubtful; see the notes after them.", "structure": {"cell": {"a": 6.594, "b": 6.724, "c": 8.898, "beta": 109.3}, "sites": [["Ba", "2e", 0.2066, 0.25, 0.0381], ["Ba", "2e", 0.3025, 0.25, 0.5825], ["Si", "2e", 0.8028, 0.25, 0.2172], ["S", "2e", 0.59, 0.25, 0.3522], ["S", "2e", 0.6514, 0.25, 0.9636], ["S", "4f", -0.007, 0.4993, 0.722]], "relaxed_in": "r²SCAN+rVV10", "starting_structure": "a calculated one from the Alexandria database"}, "values": {"net_doping_per_cm3": [1e+18, 1e+19, 1e+20, 1e+21], "seebeck_coefficient_microvolt_per_K": {"300 K": [620, 422, 227, 62], "600 K": [699, 500, 304, 124], "900 K": [751, 552, 355, 167]}, "seebeck_coefficient_with_scattering_by_density_of_states_microvolt_per_K": {"300 K": [579, 382, 192, 20], "600 K": [651, 453, 256, 66], "900 K": [696, 498, 300, 107]}, "seebeck_coefficient_by_axis_microvolt_per_K": {"best conducting": {"300 K": [622, 424, 228, 58], "600 K": [695, 497, 300, 116], "900 K": [743, 545, 347, 158]}, "second": {"300 K": [601, 403, 206, 99], "600 K": [717, 519, 326, 176], "900 K": [793, 595, 399, 219]}, "third": {"300 K": [613, 417, 243, 183], "600 K": [840, 642, 448, 258], "900 K": [880, 681, 482, 279]}}, "conductivity_over_relaxation_time_1e18_per_ohm_m_s": {"300 K": [0.03, 0.3, 2.9, 22], "600 K": [0.023, 0.23, 2.2, 18], "900 K": [0.017, 0.17, 1.7, 14]}, "conductivity_over_relaxation_time_by_axis_1e18_per_ohm_m_s": {"best conducting": {"300 K": [0.083, 0.83, 8.1, 62], "600 K": [0.064, 0.64, 6.2, 49], "900 K": [0.046, 0.46, 4.5, 37]}, "second": {"300 K": [0.0057, 0.057, 0.53, 3.2], "600 K": [0.0042, 0.042, 0.41, 3.6], "900 K": [0.0036, 0.036, 0.36, 3.4]}, "third": {"300 K": [0.00073, 0.0072, 0.065, 0.81], "600 K": [0.001, 0.01, 0.11, 1.4], "900 K": [0.0015, 0.015, 0.15, 1.7]}}, "fermi_level_below_the_valence_band_top_eV": {"300 K": [-0.12, -0.06, 0.0, 0.12], "600 K": [-0.31, -0.19, -0.07, 0.09], "900 K": [-0.52, -0.34, -0.16, 0.04]}, "conductivity_mass_in_electron_masses": {"300 K": [0.94, 0.94, 0.97, 1.3], "600 K": [1.2, 1.2, 1.3, 1.6], "900 K": [1.6, 1.6, 1.7, 2.0]}, "seebeck_mass_in_electron_masses": {"300 K": [2.7, 2.7, 2.6, 2.1], "600 K": [2.5, 2.5, 2.4, 2.3], "900 K": [2.4, 2.4, 2.4, 2.4]}, "highest_power_factor_over_relaxation_time_1e10_W_per_m_K2_s": {"300 K": 17, "600 K": 30, "900 K": 40}, "doping_at_that_power_factor_per_cm3": {"300 K": 2e+20, "600 K": 5e+20, "900 K": 9e+20}, "seebeck_coefficient_at_that_power_factor_microvolt_per_K": {"300 K": 168, "600 K": 173, "900 K": 179}, "gap_of_these_bands_eV": 3.54}, "ground_state": {"method": "r²SCAN+rVV10", "program": "dft", "energy_above_hull_meV_per_atom": 0, "magnetic_order": "none"}, "notes_on_the_results": {"notes": ["The bands have a gap of 3.54 eV, against a gap of 3.55 eV without spin–orbit coupling.", "Within 0.3 eV of their top, the valence bands have maxima at Γ (one valley), at the zone-boundary point k = (0, 0, 0.5) (one valley, 0.10 eV lower), at the zone-boundary point k = (0, 0.5, 0) (one valley, 0.25 eV lower) and at a point near k = (0.17, 0, −0.04) (2 valleys, 0.28 eV lower). Here k is in the reciprocal axes of the conventional cell. Valleys with a barrier of under 15 meV between them count as one. Where two bands cross, the interpolation can make the crossing look like a valley.", "The sums count the calculated bands' states within 1.2 eV of the band edges, with BoltzTraP2's limit on the Fermi function's argument (fd._FD_XMAX) set to 60. For the second set, our script finds the mean squared velocity at each energy in bins of 0.005 meV, on up to eight randomly shifted k-meshes.", "BoltzTraP2 interpolated the bands from 2,891 k-points that symmetry leaves distinct, and misses further points near the edges by about 1 meV. The crystal's lattice planes lie up to 8.4 Å apart, so each k-point near a band edge was put on a line of 16 across the zone, at right angles to those planes. As a check, the sums were repeated with lines of half as many, and with a Fourier series that is smoother from one line to the next, each time with other random shifts. That changes the given tables of Seebeck coefficients and conductivities by 3% or less, with a coefficient's size taken as at least 86 μV/K and at most 500.", "The values without an axis are for grains of all orientations side by side. In so low a symmetry the axes are the conductivity's principal ones, which are found anew at each doping and temperature. It can conduct under 5% as well along the third as it does at best, so the coefficient there is of little use."]}, "run_times": {"this_property": ["r²SCAN single point, 2 runs (14 atoms): 9 s (24 k-points) and 10 s (96 k-points) on 4 vCPUs (AMD EPYC).", "r²SCAN single point with band energies (14 atoms, 24 k-points, bands at 85 k-points): 13 s on 16 vCPUs (AMD EPYC).", "r²SCAN single point with band energies, 2 runs (14 atoms, 24 k-points): 16 s (bands at 30 k-points) and 17 s (bands at 33 k-points) on 4 vCPUs (AMD EPYC).", "r²SCAN+SOC single point with band energies, 3 runs (14 atoms, 24 k-points): from 34 s (bands at 35 k-points) to 2.2 min (bands at 240 k-points) on 16 vCPUs (Intel Xeon), summing to 4.2 min.", "r²SCAN+SOC single point with band energies, 11 runs (14 atoms, 24 k-points): from 2.0 min to 3.9 min (both of those: bands at 229 k-points) on 16 vCPUs (Intel Xeon), summing to 31 min.", "BoltzTraP2, band interpolation and Boltzmann transport, 3 runs (14 atoms, 18 bands): from 22 s (1,455 irreducible k-points) to 84 s (2,891 irreducible k-points) on 4 vCPUs, summing to 2.4 min.", "BoltzTraP2, band interpolation and search for valleys (14 atoms, 18 bands, 381 irreducible k-points): 3 s on 4 vCPUs (AMD EPYC).", "Together these used 9.6 vCPU-hours."]}}